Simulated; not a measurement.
{"formula": "YbAgGa2", "space_group": "Pnma", "property": "relaxed structure and formation energy", "method": {"name": "r²SCAN", "program": "dft", "known_error": "On alloys and other crystals with few anions or none in our tests, it missed measured formation enthalpies by 0.05 eV per atom and volumes by 1.5% on average. Its competing phases and elements may have used any of our builds. Put on one zero, their energies agreed within 0.13 meV per atom in nine of ten, but about one magnetic run in fifty ended in another state."}, "notes": ["A learned potential took the relaxation's first steps, and DFT finished it. No distortion of lower symmetry was looked for, except any that an order of spins or orbitals brings, so the crystal may be unstable against one.", "The hull is built from a list of measured and predicted phases of these elements, in the same method. Most of those were relaxed by a learned potential and then loosely by DFT, which in a few left the potential's cell as it was.", "In our tests the cohesive energies of 22 transition metals missed by 0.4 eV per atom on average, and a compound carries its elements' errors in proportion.", "The states at the Fermi level are averaged over about 0.1 eV.", "A label such as Ga1 counts that element's sites, in the structure's order.", "The formation energy is relative to fcc Yb, fcc Ag and α-Ga.", "Our list of phases has no other structure of this formula, so none was compared.", "r²SCAN binds trivalent Yb too weakly, by about 0.6 eV for each Yb atom beyond its usual error, and divalent YbCl₂ by 0.4, in our tests against measurement. It also puts Yb's filled 4f levels too high, which narrows the gap of a compound of divalent Yb or closes it."], "structure": {"cell": {"a": 6.959, "b": 4.3, "c": 10.246}, "sites": [["Yb", "4c", 0.2185, 0.25, 0.1721], ["Ag", "4c", 0.4608, 0.25, 0.9017], ["Ga", "4c", 0.0774, 0.25, 0.8495], ["Ga", "4c", 0.296, 0.25, 0.4641]], "relaxed_in": "r²SCAN", "before_relaxation": {"source": "a calculated one from the Open Quantum Materials Database", "space_group": "Pnma", "cell": {"a": 6.971, "b": 4.351, "c": 10.383}, "sites": [["Yb", "4c", 0.2241, 0.25, 0.1719], ["Ag", "4c", 0.4604, 0.25, 0.901], ["Ga", "4c", 0.0746, 0.25, 0.85], ["Ga", "4c", 0.2955, 0.25, 0.4635]]}}, "values": {"formation_energy_eV_per_atom": -0.508, "energy_above_hull_meV_per_atom": 0, "cohesive_energy_eV_per_atom": 3.15, "band_gap_eV": 0.0, "states_at_fermi_level_per_eV_per_atom": 0.64, "unenhanced_sommerfeld_coefficient_mJ_per_K2_per_mol_of_atoms": 1.52, "density_g_per_cm3": 9.11, "volume_Å3_per_atom": 19.16, "magnetic_order": "none", "formation_energy_with_spin_orbit_eV_per_atom": -0.518, "band_gap_with_spin_orbit_eV": 0.0, "states_at_fermi_level_with_spin_orbit_per_eV_per_atom": null, "dimensions_of_bonding": 3, "is_polar": false, "nearest_neighbours_Å": {"Ga–Ga": 2.6, "Ag–Ga": 2.7, "Yb–Ga": 2.99}, "neighbours": {"Yb": "9 Ga at 2.99 to 3.45 Å and 5 Ag (2 at 3.19, 1 at 3.24 and 2 at 3.42 Å)", "Ag": "5 Ga at 2.70 to 2.87 Å, 2 Ag at 3.00 Å and 5 Yb (2 at 3.19, 1 at 3.24 and 2 at 3.42 Å) [distorted cuboctahedron]", "Ga1": "3 Ga (2 at 2.60 and 1 at 2.74 Å), 2 Ag at 2.70 and 2.72 Å and 5 Yb (2 at 2.99, 2 at 3.15 and 1 at 3.45 Å)", "Ga2": "3 Ga (2 at 2.60 and 1 at 2.74 Å), 3 Ag (1 at 2.71 and 2 at 2.87 Å) and 4 Yb (2 at 3.03, 1 at 3.04 and 1 at 3.25 Å)"}, "shortest_distances_of_other_pairs_Å": {"Yb–Yb": 3.83}, "lowest_mixture_of_other_formulas": [{"formula": "YbGa2", "space_group": "P6_3/mmc", "share_of_atoms": 0.75, "formation_energy_eV_per_atom": -0.668, "structure_is_from": "the Materials Project"}, {"formula": "Ag", "share_of_atoms": 0.25}], "energy_above_that_mixture_meV_per_atom": -7}, "notes_on_the_results": {"notes": ["The values with spin–orbit coupling rest on a further run, with no atom moved. All the others leave it out. The states vary steeply with energy near the Fermi level, so their average can be far from the density at that level itself.", "The relaxed crystal is itself among the listed phases, one built by analogy with a form of TbAgGa₂.", "No lower state came from starting with parallel or opposed spins."]}, "run_times": {"relaxation_and_ground_state": ["r²SCAN single point, 2 runs (16 atoms): 18 s (120 k-points, light settings) and 35 s (36 k-points, spin-polarised) on 4 vCPUs (AMD EPYC).", "r²SCAN single point, 8 runs: from 13 s (16 atoms, 120 k-points, spin-polarised, light settings) to 42 s (32 atoms, 60 k-points, spin-polarised, light settings) on 16 vCPUs (AMD EPYC), summing to 2.9 min.", "r²SCAN relaxation, 2 runs (16 atoms): 20 s (126 k-points, 6 steps) and 21 s (288 k-points, 3 steps) on 16 vCPUs (AMD EPYC).", "r²SCAN single point (16 atoms, 120 k-points, spin-polarised, light settings): 45 s on 16 vCPUs (AMD EPYC).", "r²SCAN single point with band energies (16 atoms, 168 k-points, bands at 162 k-points): 27 s on 16 vCPUs (AMD EPYC).", "r²SCAN single point with density of states (16 atoms, 72 k-points, 576-point k-mesh for the density of states): 18 s on 16 vCPUs (AMD EPYC).", "r²SCAN+SOC single point with density of states (16 atoms, 72 k-points, 576-point k-mesh for the density of states): 73 s on 16 vCPUs (AMD EPYC).", "Together these used 1.7 vCPU-hours."]}}